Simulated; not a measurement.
{"formula": "AgIn2Al", "space_group": "R3m", "property": "Bader charges", "method": {"name": "r²SCAN, with Bader's analysis of the density", "program": "our DFT code", "known_error": "In our tests on over 100 crystals, our DFT code's and VASP's mean charges of an element differed by 0.01 e in the median, and by about 0.3 e at most, in perchlorates, where our DFT code's match a calculation with all the electrons."}, "notes": ["Sites are numbered by element in the order of the structure's list, and are given only where an element's atoms differ by 0.05 e or more.", "A Bader charge is not an oxidation state: in a salt it's usually smaller, and in an alloy it also counts how the atoms share the space.", "Our own script averages the atoms' charges, and gives any maximum of the density on a bond between two like atoms of a non-metal or metalloid to those atoms.", "Electrons between the atoms, as in an electride, count as an atom's unless the density has a maximum there."], "structure": {"cell": {"a": 3.34, "c": 26.399}, "sites": [["Ag", "3a", 0, 0, 0], ["In", "3a", 0, 0, 0.2489], ["In", "3a", 0, 0, 0.488], ["Al", "3a", 0, 0, 0.7371]], "relaxed_in": "r²SCAN", "starting_structure": "a calculated one from the Alexandria database"}, "values": {"mean_charges_e": {"Ag": -0.72, "In": -0.06, "Al": 0.85}, "charges_of_unlike_sites_e": {"In1": 0.1, "In2": -0.23}, "mean_basin_volumes_Å3": {"Ag": 23.0, "In": 23.9, "Al": 14.3}}, "ground_state": {"method": "r²SCAN", "program": "our DFT code", "energy_above_hull_meV_per_atom": 124, "magnetic_order": "none"}, "run_times": {"this_property": ["Our DFT code, r²SCAN single point with Bader charges (4 atoms, 2,646 k-points): 31 s on 4 vCPUs (Intel Xeon)."]}}